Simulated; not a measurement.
{"formula": "Co2SiO4", "space_group": "Imma", "property": "Bader charges", "method": {"name": "r²SCAN+U (U = 2.3 eV on Co), with Bader's analysis of the density", "program": "our DFT code", "known_error": "In our tests on over 100 crystals, our DFT code's and VASP's mean charges of an element differed by 0.01 e in the median, and by about 0.3 e at most, in perchlorates, where our DFT code's match a calculation with all the electrons."}, "notes": ["Sites are numbered by element in the order of the structure's list, and are given only where an element's atoms differ by 0.05 e or more.", "A Bader charge is not an oxidation state: in a salt it's usually smaller, and in an alloy it also counts how the atoms share the space.", "Our own script averages the atoms' charges, and gives any maximum of the density on a bond between two like atoms of a non-metal or metalloid to those atoms.", "The remaining notes are on the crystal's structure and ground state.", "The measured crystal that matches it was made under high pressure, and may be only metastable at normal pressure.", "A real form can lie above another if it is made at high pressure or temperature. DFT can also misrank two forms, as r²SCAN puts rutile above anatase, and hcp Co above bcc.", "In our tests on oxides, the gap in r²SCAN with a U missed measured ones by 0.5 eV on average, and was about as often too wide as too narrow.", "r²SCAN+U can choose the wrong magnetic order, or give one to a crystal that really has none."], "caution": "The crystal's structure or ground state is in some doubt; see the notes after the results.", "values": {"mean_charges_e": {"Co": 1.41, "Si": 3.3, "O": -1.53}, "charges_of_unlike_sites_e": {"O1": -1.66, "O2": -1.33, "O3": -1.55, "O4": -1.54}, "mean_basin_volumes_Å3": {"Co": 8.7, "Si": 2.9, "O": 12.2}}, "structure": {"cell": {"a": 5.762, "b": 11.542, "c": 8.33}, "sites": [["Co", "4a", 0, 0, 0], ["Co", "4e", 0, 0.25, 0.0274], ["Co", "8g", 0.25, 0.624, 0.25], ["Si", "8h", 0, 0.1214, 0.3837], ["O", "4e", 0, 0.25, 0.2854], ["O", "4e", 0, 0.25, 0.7813], ["O", "8h", 0, 0.014, 0.2562], ["O", "16j", 0.2353, 0.1229, 0.4934]], "relaxed_in": "r²SCAN+U (U = 2.3 eV on Co)", "starting_structure": "a measured one from the Crystallography Open Database"}, "ground_state": {"method": "r²SCAN+U", "program": "our DFT code", "energy_above_hull_meV_per_atom": 23, "magnetic_order": "antiferromagnetic"}, "notes_on_the_results": {"notes": ["The remaining notes are on the crystal's structure and ground state.", "The crystal lies 23 meV per atom above another structure of this formula, one from the Materials Project in space group Pnma."]}, "run_times": {"this_property": ["Our DFT code, r²SCAN+U single point with Bader charges (56 atoms, 84 k-points, spin-polarised): 13 min on 16 vCPUs (AMD EPYC)."]}}